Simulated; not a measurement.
{"formula": "SrIn2S4", "space_group": "Cmcm", "property": "refractive index and optical absorption", "method": {"name": "r²SCAN by independent particles, moved to HSE06's gap, without excitons, local fields, phonons or spin–orbit coupling", "program": "dft", "known_error": "In our tests on 54 crystals with direct gaps over 1.2 eV, it missed the refractive index measured below the gap by 3% on average, while Abbe numbers were about a quarter too high, and absorption near the edge was often only half the measured."}, "notes": ["The onsets share the error of HSE06's gap. In our tests on 150 semiconductors to which it gave 1 to 4 eV, HSE06 missed the measured gap by 0.3 eV on average, and was up to about 1 eV too narrow in ionic ones.", "The remaining notes are on the crystal's structure and ground state.", "The gap in r²SCAN is typically 20 to 30% too narrow, by our tests."], "caution": "Some of these results are doubtful; see the notes after them.", "values": {"refractive_index_at_long_wavelengths": 2.61, "electronic_permittivity": 6.8, "refractive_index_at_589_nm": 2.96, "refractive_index_at_589_nm_by_polarisation": {"along a": 3.02, "along b": 2.85, "along c": 3.0}, "birefringence_at_long_wavelengths": 0.067, "birefringence_at_589_nm": 0.176, "abbe_number": null, "onset_of_direct_absorption_at_1_per_μm_eV": 1.99, "onset_above_band_gap_eV": 0.25, "onset_of_direct_absorption_at_10_per_μm_eV": 2.79, "direct_absorption_at_589_nm_per_μm": 2.2, "efficiency_of_an_ideal_solar_cell_0.5_μm_thick_by_direct_absorption_percent": 20.3}, "structure": {"cell": {"a": 3.945, "b": 12.85, "c": 12.597}, "sites": [["Sr", "4c", 0, 0.1058, 0.25], ["In", "8f", 0, 0.3612, 0.0674], ["S", "4a", 0, 0, 0], ["S", "4c", 0, 0.4405, 0.25], ["S", "8f", 0, 0.2743, 0.6126]], "relaxed_in": "r²SCAN", "starting_structure": "a calculated one from the Alexandria database"}, "ground_state": {"method": "r²SCAN", "program": "dft", "energy_above_hull_meV_per_atom": 50, "magnetic_order": "none"}, "notes_on_the_results": {"notes": ["Every transition is moved up by 0.46 eV, which makes the least direct gap 1.86 eV, as in HSE06. The band gap in HSE06 is 1.75 eV, and without phonons nothing is absorbed between the two.", "The transition across r²SCAN's least direct gap, at Γ, is allowed: its Kane energy 2|p|²/m is 1.10 eV, as a mean over polarisations (3.3 along a, 0.00 along b and 0.00 along c).", "Some polarisation reaches 1 per μm at 1.93 eV, and at 2.21 eV all of them do, a spread of 0.28 eV. By axis, it is first reached at 1.93 eV along a, 2.21 eV along b and 1.97 eV along c.", "Up to 9 eV, the mean ε₂, smoothed by 0.1 eV, has peaks of 7.1 at 4.9 eV and 9.7 at 6.0 eV.", "Light of 589 nm lies above the direct gap, so the index there is the real part of a complex one, which we haven't tested and which can change fast with the wavelength. The mean index rises by 0.1056 from 656 to 486 nm, for an Abbe number of 18.5, which doesn't count, since the crystal absorbs at or near those wavelengths.", "Sunlight (AM1.5G) offers 21.2 mA/cm² above the band gap of 1.75 eV, of which a film 500 nm thick on a mirror, with no reflection at its front, absorbs 15.3 by direct transitions. With only the radiative loss of a perfect absorber with that gap, a film's efficiency would be 20.3%.", "The remaining notes are on the crystal's structure and ground state.", "The crystal lies 50 meV per atom above another structure of this formula, a measured one (COD 8104369) in space group Fddd."]}, "run_times": {"this_property": ["HSE06 single point with band energies (14 atoms, 81 k-points, bands at 7 k-points): 33 s on 16 vCPUs (AMD EPYC).", "r²SCAN single point with independent-particle optics (14 atoms, 80 k-points, 40-point k-mesh for the optics, 130 bands, k·p interpolation between the k-points): 88 s on 4 vCPUs (AMD EPYC).", "r²SCAN single point with independent-particle optics (14 atoms, 80 k-points, 1 k-point for the optics, 31 empty bands): 17 s on 4 vCPUs (AMD EPYC).", "Together these used 16 vCPU-minutes."]}}